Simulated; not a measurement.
{"formula": "Pb2BrCl3", "space_group": "P3m1", "property": "relaxed structure and formation energy", "method": {"name": "r²SCAN+rVV10", "program": "dft", "known_error": "On layered crystals in our tests, it missed measured formation enthalpies by 0.08 eV per atom and volumes by 1.9% on average. Its competing phases and elements may have used any of our builds. Put on one zero, their energies agreed within 0.13 meV per atom in nine of ten, but about one magnetic run in fifty ended in another state."}, "notes": ["The values with spin–orbit coupling rest on a further run, with no atom moved. All the others leave it out. In our tests on four compounds of Pb, formation energies lay 0.12 eV per atom below measured enthalpies on average without the coupling, and 0.03 below with it.", "The hull is built from a list of measured and predicted phases of these elements, in the same method. Most of those were relaxed by a learned potential and then loosely by DFT, which in a few left the potential's cell as it was.", "Without spin–orbit coupling, which lowers free atoms of Tl, Pb, Bi and Po, the cohesive energy is too high.", "A label such as Pb1 counts that element's sites, in the structure's order.", "The formation energy is relative to fcc Pb, solid Br₂ and Cl₂ molecules.", "Without spin–orbit coupling, the gap in r²SCAN+rVV10 of a halide of Tl or Pb is typically about 10% too narrow.", "With spin–orbit coupling a gap in r²SCAN+rVV10 is usually too narrow, so it needn't be nearer the real one than the gap without."], "caution": "Some of these results are doubtful; see the notes after them.", "values": {"formation_energy_eV_per_atom": -1.28, "energy_above_hull_meV_per_atom": 91, "cohesive_energy_eV_per_atom": 3.22, "band_gap_eV": 3.04, "gap_is_direct": false, "least_direct_gap_eV": 3.11, "density_g_per_cm3": 5.26, "volume_Å3_per_atom": 31.62, "magnetic_order": "none", "formation_energy_with_spin_orbit_eV_per_atom": -1.177, "band_gap_with_spin_orbit_eV": 2.49, "least_direct_gap_with_spin_orbit_eV": 2.6, "dimensions_of_bonding": 2, "is_polar": true, "nearest_neighbours_Å": {"Pb–Cl": 2.9, "Pb–Br": 3.04}, "neighbours": {"Pb1 and Pb4": "3 Cl at 2.91 Å and 3 Br at 3.04 Å [PbCl₃Br₃ octahedron, angles 85 to 97°]", "Pb2 and Pb3": "6 Cl at 2.90 to 2.92 Å [PbCl₆ octahedron, angles 83 to 98°]", "Br1 and Br2": "3 Pb at 3.04 Å", "Cl1, Cl2, Cl3, Cl4, Cl5 and Cl6": "3 Pb at 2.90 to 2.92 Å"}, "lowest_mixture_of_other_formulas": [{"formula": "PbCl2", "space_group": "Pnma", "share_of_atoms": 0.5, "formation_energy_eV_per_atom": -1.464, "structure_is_from": "the Materials Project"}, {"formula": "PbBrCl", "space_group": "Pnma", "share_of_atoms": 0.5, "formation_energy_eV_per_atom": -1.278, "structure_is_from": "the Materials Project"}], "energy_above_that_mixture_meV_per_atom": 91}, "structure": {"cell": {"a": 4.373, "c": 22.906}, "sites": [["Pb", "1a", 0, 0, 0], ["Pb", "1a", 0, 0, 0.2429], ["Pb", "1b", "1/3", "2/3", 0.4805], ["Pb", "1b", "1/3", "2/3", 0.7235], ["Br", "1a", 0, 0, 0.7975], ["Br", "1c", "2/3", "1/3", 0.9263], ["Cl", "1a", 0, 0, 0.5442], ["Cl", "1b", "1/3", "2/3", 0.0634], ["Cl", "1b", "1/3", "2/3", 0.3063], ["Cl", "1c", "2/3", "1/3", 0.1796], ["Cl", "1c", "2/3", "1/3", 0.4179], ["Cl", "1c", "2/3", "1/3", 0.6604]], "relaxed_in": "r²SCAN+rVV10", "before_relaxation": {"source": "a calculated one from the Open Quantum Materials Database", "space_group": "P3m1", "cell": {"a": 4.409, "c": 25.092}, "sites": [["Pb", "1a", 0, 0, 0], ["Pb", "1a", 0, 0, 0.2464], ["Pb", "1b", "1/3", "2/3", 0.4963], ["Pb", "1b", "1/3", "2/3", 0.7426], ["Br", "1a", 0, 0, 0.8107], ["Br", "1c", "2/3", "1/3", 0.9321], ["Cl", "1a", 0, 0, 0.5556], ["Cl", "1b", "1/3", "2/3", 0.058], ["Cl", "1b", "1/3", "2/3", 0.3051], ["Cl", "1c", "2/3", "1/3", 0.1872], ["Cl", "1c", "2/3", "1/3", 0.4377], ["Cl", "1c", "2/3", "1/3", 0.6846]]}}, "notes_on_the_results": {"notes": ["DFT reaches this structure both by itself and after a learned potential has taken the relaxation's first steps. No distortion of lower symmetry was looked for, except any that an order of spins or orbitals brings, so the crystal may be unstable against one.", "The crystal's relaxation moved far from the starting structure.", "Through their 3 Br and 3 Cl, Pb1 and Pb4 each share edges with 6 Pb. Through their 6 Cl, Pb2 and Pb3 each share edges with 6 Pb.", "The strongest bonds, judged by their lengths, form layers, and the shortest contact between those is Cl–Cl at 3.59 Å.", "Another structure of this formula, one from Alexandria in space group C2/m, lies 10 meV per atom below the crystal. That structure has a formation energy of −1.290 eV per atom and 32.5 Å³ per atom, and is listed with 12 atoms in its primitive cell. On its own mesh of k-points, that structure's gap is 3.4 eV in r²SCAN+rVV10.", "No moments survive from a start with parallel spins.", "The band gap is indirect, from K to Γ. The least direct gap lies at Γ."]}, "run_times": {"relaxation_and_ground_state": ["The learned potential PET-MAD, first guess at the structure, which DFT may not use (12 atoms): 11 s on 4 vCPUs (AMD EPYC).", "r²SCAN+rVV10 single point, 3 runs (12 atoms, 25 k-points): from 7 s to 26 s (spin-polarised) on 4 vCPUs (Intel Xeon), summing to 58 s.", "r²SCAN+rVV10 relaxation, 3 runs (12 atoms, 25 k-points): from 6 s (2 steps) to 31 s (6 steps) on 4 vCPUs (Intel Xeon), summing to 53 s.", "r²SCAN+rVV10 relaxation (12 atoms, 144 k-points, 2 steps): 13 s on 16 vCPUs (Intel Xeon).", "r²SCAN+rVV10 single point with band energies (12 atoms, 27 k-points, bands at 33 k-points): 12 s on 16 vCPUs (Intel Xeon).", "r²SCAN+rVV10 single point with band energies (12 atoms, 27 k-points, bands at 16 k-points): 15 s on 4 vCPUs (Intel Xeon).", "r²SCAN+rVV10+SOC single point with band energies, 2 runs (12 atoms, 25 k-points): 9 s (with a search for the band edges over many further k-points) and 11 s (bands at 10 k-points) on 16 vCPUs (Intel Xeon).", "Together these used 21 vCPU-minutes."]}}